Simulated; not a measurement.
{"formula": "SrZrO3", "space_group": "Pnma", "property": "relaxed structure and ground state", "method": {"name": "LDA", "program": "dft", "in_general": "The crystal is relaxed with density functional theory in a plane-wave PAW code, using LDA, the local density approximation, with spin. DFT starts from a learned potential's guess (PET-MAD or PET-OMat) where that lies near the starting structure, and from the starting structure too where the guess goes far. A few collinear magnetic orders are tried wherever a moment survives, and the relaxation keeps the starting symmetry unless such an order lowers it. All this is at 0 K, for perfectly ordered crystals, without zero-point energy, spin–orbit coupling, a Hubbard U or long-range dispersion forces.", "caveats": ["Its PAW files were made for PBE, and in tests two programs' LDA formation energies typically differed by 0.01 eV per atom, and by 0.02 in oxides."]}, "values": {"volume_Å3_per_atom": 13.3, "density_g_per_cm3": 5.66, "formation_energy_eV_per_atom": -3.659, "band_gap_eV": 3.78, "least_direct_gap_eV": 3.82, "magnetic_order": "none"}, "structure": {"cell": {"a": 5.767, "b": 8.086, "c": 5.705}, "sites": [["Sr", "4c", 0.0353, 0.25, 0.4917], ["Zr", "4a", 0, 0, 0], ["O", "4c", 0.478, 0.25, 0.5805], ["O", "8d", 0.2124, 0.5428, 0.7122]], "relaxed_in": "LDA", "starting_structure": "a measured one from the Crystallography Open Database", "before_relaxation": {"space_group": "Pnma", "cell": {"a": 5.811, "b": 8.196, "c": 5.791}, "sites": [["Sr", "4c", 0.0242, 0.25, 0.496], ["Zr", "4a", 0, 0, 0], ["O", "4c", 0.488, 0.25, 0.589], ["O", "8d", 0.208, 0.525, 0.7197]]}}, "measured": ["Measured at an unlisted temperature: a = 5.811 Å, b = 8.196 Å and c = 5.791 Å (Cavalcante et al., Solid State Sciences 9, 1020, 2007; COD 1528398). The relaxed volume is 3.5% smaller. In the measured cell, the relaxed fractional coordinates put every atom within 0.16 Å of its measured place."], "notes_on_the_results": {"notes": ["Relaxed SrZrO₃: space group Pnma, 20 atoms in the primitive cell, 13.30 Å³ per atom, 5.66 g/cm³", "Neighbours: Sr has 10 O (8 at 2.46 to 2.87 and 2 at 3.25 to 3.28 Å) [2 more O at 3.45 Å]. Zr has 6 O at 2.08 Å [ZrO₆ octahedron]. O1 has 2 Zr at 2.08 Å (153° apart) and 4 Sr (2 at 2.46 to 2.60 and 2 at 3.25 to 3.28 Å). O2 has 2 Zr at 2.08 Å (154° apart) and 3 Sr (1 at 2.49, 1 at 2.73 and 1 at 2.87 Å). The shortest Sr–Zr distance is 3.36 Å and Sr–Sr 3.99 Å.", "Formation energy: −3.659 eV per atom, from fcc Sr (space group Fm-3m), ω-Zr (space group P6/mmm; LDA puts this form 15 meV per atom lower than hcp Zr) and O₂ molecules.", "Magnetism: no moments survive from a start with parallel spins.", "Band gap (LDA): 3.78 eV, indirect, from a point near k = (0, 0.16, 0.16) to Γ. At their nearest, the two edges' k-points lie 0.21 Å⁻¹ apart. The least direct gap is 3.82 eV, at Γ. Here k is in the reciprocal axes of the conventional cell."]}, "run_times": {"this_calculation": ["LDA single point, 2 runs (20 atoms): 8 s (36 k-points, spin-polarised) and 12 s (150 k-points) on 4 vCPUs (AMD EPYC).", "LDA relaxation (20 atoms, 36 k-points, 5 steps): 9 s on 4 vCPUs (AMD EPYC).", "LDA single point with band energies (20 atoms, 36 k-points, bands at 72 k-points): 8 s on 16 vCPUs (AMD EPYC).", "LDA single point with band energies, 2 runs (20 atoms, 36 k-points): 6 s (bands at 10 k-points) and 9 s (bands at 29 k-points) on 4 vCPUs (AMD EPYC).", "Together these used 5.1 vCPU-minutes."]}}